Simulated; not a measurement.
{"formula": "Ca8PdSn2", "space_group": "C2/m", "property": "Bader charges", "method": {"name": "r²SCAN, with Bader's analysis of the density", "program": "our DFT code", "known_error": "In our tests on over 100 crystals, our DFT code's and VASP's mean charges of an element differed by 0.01 e in the median, and by about 0.3 e at most, in perchlorates, where our DFT code's match a calculation with all the electrons."}, "notes": ["Sites are numbered by element in the order of the structure's list, and are given only where an element's atoms differ by 0.05 e or more.", "A Bader charge is not an oxidation state: in a salt it's usually smaller, and in an alloy it also counts how the atoms share the space.", "Our own script averages the atoms' charges, and gives any maximum of the density on a bond between two like atoms of a non-metal or metalloid to those atoms.", "Electrons between the atoms, as in an electride, count as an atom's unless the density has a maximum there.", "The values leave out spin–orbit coupling."], "values": {"mean_charges_e": {"Ca": 1.18, "Pd": -3.85, "Sn": -2.8}, "charges_of_unlike_sites_e": {"Ca1": 1.08, "Ca2": 1.24, "Ca3": 1.22, "Ca4": 1.19}, "mean_basin_volumes_Å3": {"Ca": 18.9, "Pd": 67.8, "Sn": 63.0}}, "structure": {"cell": {"a": 18.882, "b": 5.333, "c": 7.243, "beta": 109.12}, "sites": [["Ca", "4i", 0.0959, 0, 0.4204], ["Ca", "4i", 0.1496, 0, 0.942], ["Ca", "4i", 0.2953, 0, 0.7175], ["Ca", "4i", 0.4781, 0, 0.208], ["Pd", "2a", 0, 0, 0], ["Sn", "4i", 0.3158, 0, 0.2953]], "relaxed_in": "r²SCAN", "starting_structure": "a calculated one from the Alexandria database"}, "ground_state": {"method": "r²SCAN", "program": "our DFT code", "energy_above_hull_meV_per_atom": 57, "magnetic_order": "none"}, "run_times": {"this_property": ["Our DFT code, r²SCAN single point with Bader charges (11 atoms, 315 k-points): 20 s on 16 vCPUs (AMD EPYC)."]}}